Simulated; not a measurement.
{"formula": "BaSrZn2O2Se2", "space_group": "P3m1", "property": "band gap", "method": {"name": "HSE06, without phonons or spin–orbit coupling, but for the values that name the coupling", "program": "dft", "known_error": "In our tests on 150 semiconductors to which it gave 1 to 4 eV, HSE06 missed the measured gap by 0.3 eV on average, and was up to about 1 eV too narrow in ionic ones."}, "notes": ["The change that spin–orbit coupling makes to the gap is from HSE06 made self-consistent with it.", "In our tests on 16 gaps under 4 eV, HSE06 with the coupling was 0.2 eV narrower than measured on average, and it can be 1 eV narrower in an ionic crystal."], "structure": {"cell": {"a": 4.091, "c": 12.048}, "sites": [["Ba", "1a", 0, 0, 0], ["Sr", "1b", "1/3", "2/3", 0.4996], ["Zn", "1c", "2/3", "1/3", 0.2891], ["Zn", "1c", "2/3", "1/3", 0.7716], ["O", "1c", "2/3", "1/3", 0.4456], ["O", "1c", "2/3", "1/3", 0.9285], ["Se", "1a", 0, 0, 0.6974], ["Se", "1b", "1/3", "2/3", 0.2145]], "relaxed_in": "r²SCAN", "starting_structure": "a calculated one from the Open Quantum Materials Database"}, "values": {"band_gap_eV": 3.14, "gap_type": "direct", "valence_top_at": "Γ", "conduction_bottom_at": "Γ", "least_direct_gap_eV": 3.14, "band_gap_with_spin_orbit_eV": 3.01, "least_direct_gap_with_spin_orbit_eV": 3.01}, "ground_state": {"method": "r²SCAN", "program": "dft", "energy_above_hull_meV_per_atom": 24, "band_gap_eV": 2.59, "magnetic_order": "none"}, "run_times": {"this_property": ["HSE06 single point (8 atoms, 72 k-points): 11 s on 16 vCPUs (AMD EPYC).", "r²SCAN+SOC single point with band energies (8 atoms, 50 k-points, with a search for the band edges over many further k-points): 10 s on 16 vCPUs (AMD EPYC).", "HSE06+SOC single point (8 atoms, 72 k-points): 84 s on 16 vCPUs (AMD EPYC).", "Together these used 28 vCPU-minutes."]}}